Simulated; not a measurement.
{"formula": "C24H16Cl2Cu2N2O2", "space_group": "P-1", "property": "relaxed structure and formation energy", "method": {"name": "r²SCAN+rVV10", "program": "dft", "known_error": "On molecular and organic crystals with hydrogen in our tests, none with a Hubbard U, it put 14 formation energies 0.1 eV per atom below their measured enthalpies, and made volumes 5% too small, on average. Its competing phases and elements may have used any of our builds. Put on one zero, their energies agreed within 0.13 meV per atom in nine of ten, but about one magnetic run in fifty ended in another state."}, "notes": ["The hull is built from a list of measured and predicted phases of these elements, in the same method. Most of those were relaxed by a learned potential and then loosely by DFT, which in a few left the potential's cell as it was.", "In our tests the cohesive energies of 22 transition metals missed by 0.4 eV per atom on average, and a compound carries its elements' errors in proportion.", "The formation energy leaves out zero-point energy, which matters with so much hydrogen.", "An organic compound can lie far above the hull and still keep, since its bonds change only over high barriers.", "The groups are judged by their atoms' distances, and leave out bonds to metals.", "A label such as H1 counts that element's sites, in the structure's order.", "The formation energy is relative to N₂ molecules, H₂ molecules, fcc Cu, graphite, O₂ molecules and Cl₂ molecules.", "Our list of phases has no other structure of this formula, so none was compared.", "r²SCAN binds monovalent Cu in halides too weakly against divalent Cu and the metal, by 0.3 to 0.5 eV for each Cu atom in our tests against measurement. So it makes the real CuCl, CuBr and CuI unstable, and halides with less Cu too stable.", "r²SCAN+rVV10 puts Cu's and Ag's filled d levels too high, so such a compound's gap is typically 0.6 to 1.1 eV too narrow, and can close."], "values": {"formation_energy_eV_per_atom": -0.101, "energy_above_hull_meV_per_atom": 236, "cohesive_energy_eV_per_atom": 5.28, "band_gap_eV": 0.94, "gap_is_direct": false, "least_direct_gap_eV": 1.2, "density_g_per_cm3": 1.96, "volume_Å3_per_atom": 9.94, "magnetic_order": "none", "covalent_groups_of_non_metals_per_formula_unit": {"C24H16N2O2": 1}, "dimensions_of_bonding": 2, "is_polar": false, "nearest_neighbours_Å": {"H–C": 1.08, "N–C": 1.32, "C–C": 1.36, "C–O": 1.36, "N–Cu": 1.93, "Cu–Cl": 2.28}, "neighbours": {"N": "2 C at 1.32 and 1.38 Å (106° apart) and 1 Cu at 1.93 Å", "H1, H2, H3, H4, H5, H6, H7 and H8": "1 C at 1.08 to 1.09 Å", "Cu": "1 N at 1.93 Å, 3 Cl (1 at 2.28, 1 at 2.29 and 1 at 2.82 Å) and 1 Cu at 2.70 Å [CuNCl₃, with angles of 87 to 130°]", "C1": "1 N at 1.32 Å, 1 O at 1.36 Å and 1 C at 1.44 Å", "C2": "1 H at 1.08 Å, 1 C at 1.36 Å and 1 N at 1.38 Å (C–C–N 109°)", "C3": "2 C at 1.36 and 1.44 Å and 1 O at 1.37 Å", "C4, C5, C6, C8, C10, C11 and C12": "1 H at 1.08 to 1.09 Å and 2 C at 1.38 to 1.40 Å (C–C–C 120 to 121°)", "C7 and C9": "3 C at 1.40 to 1.44 Å", "O": "2 C at 1.36 and 1.37 Å (106° apart)", "Cl": "3 Cu (1 at 2.28, 1 at 2.29 and 1 at 2.82 Å, the nearest two 106° apart)"}, "shortest_distances_of_other_pairs_Å": {"Cu–C": 2.89}, "lowest_mixture_of_other_formulas": [{"formula": "C", "share_of_atoms": 0.479}, {"formula": "NH4Cl", "space_group": "P-43m", "share_of_atoms": 0.25, "formation_energy_eV_per_atom": -0.706, "structure_is_from": "the Materials Project"}, {"formula": "H2O", "space_group": "R-3", "share_of_atoms": 0.125, "formation_energy_eV_per_atom": -1.067, "structure_is_from": "the Materials Project"}, {"formula": "CH4", "space_group": "I-43m", "share_of_atoms": 0.104, "formation_energy_eV_per_atom": -0.258, "structure_is_from": "the Materials Project"}, {"formula": "Cu", "share_of_atoms": 0.042}], "energy_above_that_mixture_meV_per_atom": 236}, "measured": ["Measured at an unlisted temperature: a = 3.750 Å, b = 11.553 Å, c = 11.684 Å, α = 89.19°, β = 80.98° and γ = 86.25° (Chen et al., Crystal Growth & Design, 2005; COD 4505076). The relaxed volume is 4.3% smaller. In the measured cell, the relaxed fractional coordinates put every atom but H within 0.21 Å of its measured place, and every H within 0.26 Å. A measured place of H is often rough, above all where it was found with X-rays, which hardly see H and put it too near the atom that it is bonded to.", "Measured: volume 10.39 Å³/atom (293 K, diffraction)."], "structure": {"cell": {"a": 3.651, "b": 11.384, "c": 11.663, "alpha": 88.76, "beta": 80.56, "gamma": 86.59}, "sites": [["N", "2i", 0.044, 0.2911, 0.1251], ["H", "2i", 0.1104, 0.4172, 0.6368], ["H", "2i", 0.1476, 0.9464, 0.1917], ["H", "2i", 0.1794, 0.238, 0.7538], ["H", "2i", 0.1954, 0.9359, 0.5452], ["H", "2i", 0.2623, 0.573, 0.7688], ["H", "2i", 0.39, 0.4231, 0.4286], ["H", "2i", 0.4747, 0.7916, 0.0653], ["H", "2i", 0.4798, 0.9413, 0.3386], ["Cu", "2i", 0.1553, 0.3894, 0.9884], ["C", "2i", 0.1161, 0.1787, 0.147], ["C", "2i", 0.1613, 0.6639, 0.7739], ["C", "2i", 0.2073, 0.7512, 0.6922], ["C", "2i", 0.2662, 0.3406, 0.5965], ["C", "2i", 0.3055, 0.9701, 0.1084], ["C", "2i", 0.3026, 0.2385, 0.6627], ["C", "2i", 0.3131, 0.0887, 0.0727], ["C", "2i", 0.3482, 0.8587, 0.5055], ["C", "2i", 0.381, 0.7562, 0.5721], ["C", "2i", 0.4218, 0.3436, 0.48], ["C", "2i", 0.4894, 0.8829, 0.037], ["C", "2i", 0.5066, 0.861, 0.389], ["O", "2i", 0.0308, 0.8517, 0.7427], ["Cl", "2i", 0.2892, 0.5774, 0.1262]], "relaxed_in": "r²SCAN+rVV10", "before_relaxation": {"source": "a measured one from the Crystallography Open Database", "space_group": "P-1", "cell": {"a": 3.75, "b": 11.553, "c": 11.684, "alpha": 89.19, "beta": 80.98, "gamma": 86.25}, "sites": [["N", "2i", 0.0623, 0.2884, 0.1259], ["H", "2i", 0.1443, 0.4043, 0.6272], ["H", "2i", 0.155, 0.9516, 0.1763], ["H", "2i", 0.2063, 0.238, 0.7368], ["H", "2i", 0.214, 0.9233, 0.5411], ["H", "2i", 0.2346, 0.5895, 0.763], ["H", "2i", 0.4015, 0.4087, 0.4338], ["H", "2i", 0.441, 0.8082, 0.0551], ["H", "2i", 0.4779, 0.9266, 0.3477], ["Cu", "2i", 0.2056, 0.3922, 0.9921], ["C", "2i", 0.1246, 0.1787, 0.1476], ["C", "2i", 0.1459, 0.6664, 0.7734], ["C", "2i", 0.1985, 0.7515, 0.6936], ["C", "2i", 0.2734, 0.3388, 0.5933], ["C", "2i", 0.2996, 0.9713, 0.1061], ["C", "2i", 0.3095, 0.2391, 0.6591], ["C", "2i", 0.32, 0.0879, 0.0726], ["C", "2i", 0.3418, 0.8574, 0.5075], ["C", "2i", 0.3746, 0.7569, 0.5736], ["C", "2i", 0.4282, 0.3417, 0.4775], ["C", "2i", 0.4774, 0.884, 0.0341], ["C", "2i", 0.4998, 0.8593, 0.3915], ["O", "2i", 0.0254, 0.8523, 0.7436], ["Cl", "2i", 0.2538, 0.5784, 0.1223]]}}, "notes_on_the_results": {"notes": ["DFT reaches this structure both by itself and after a learned potential has taken the relaxation's first steps. No distortion of lower symmetry was looked for, except any that an order of spins or orbitals brings, so the crystal may be unstable against one.", "Through its 1 N and 3 Cl, Cu shares edges with 2 Cu, and corners with 2 Cu (Cu–Cl–Cu 106°). That count leaves out C and O.", "The strongest bonds, judged by their lengths, form layers, and the shortest contact between those is H–H at 2.25 Å. Between atoms other than H it is C–C at 3.46 Å.", "No lower state came from starting with parallel or opposed spins.", "The band gap is indirect, from a point near k = (0.06, 0.44, 0.45) to the zone-boundary point k = (0.5, 0, 0.5). The least direct gap lies at a point near k = (0.08, −0.44, 0.08). Here k is in the reciprocal axes of the conventional cell."]}, "run_times": {"relaxation_and_ground_state": ["The learned potential PET-MAD, first guess at the structure, which DFT may not use (48 atoms): 47 s on 4 vCPUs (AMD EPYC).", "r²SCAN+rVV10 single point, 6 runs (48 atoms): from 9 s (28 k-points, light settings) to 24 s (28 k-points, spin-polarised, light settings) on 16 vCPUs (AMD EPYC), summing to 1.8 min.", "r²SCAN+rVV10 relaxation, 5 runs (48 atoms): from 18 s (48 k-points, 2 steps) to 63 s (48 k-points, 15 steps) on 16 vCPUs (AMD EPYC), summing to 2.6 min.", "r²SCAN+rVV10 single point with band energies, 2 runs (48 atoms, 56 k-points): 19 s (bands at 45 k-points) and 30 s (bands at 180 k-points) on 16 vCPUs (AMD EPYC).", "Together these used 87 vCPU-minutes."]}}